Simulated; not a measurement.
{"formula": "Ca3AuSb", "space_group": "P2_1/m", "property": "Bader charges", "method": {"name": "r²SCAN+rVV10, with Bader's analysis of the density", "program": "our DFT code", "known_error": "In our tests on over 100 crystals, our DFT code's and VASP's mean charges of an element differed by 0.01 e in the median, and by about 0.3 e at most, in perchlorates, where our DFT code's match a calculation with all the electrons."}, "notes": ["Sites are numbered by element in the order of the structure's list, and are given only where an element's atoms differ by 0.05 e or more.", "A Bader charge is not an oxidation state: in a salt it's usually smaller, and in an alloy it also counts how the atoms share the space.", "Our own script averages the atoms' charges, and gives any maximum of the density on a bond between two like atoms of a non-metal or metalloid to those atoms.", "Electrons between the atoms, as in an electride, count as an atom's unless the density has a maximum there.", "The values leave out spin–orbit coupling."], "caution": "The crystal's structure or ground state is in some doubt; see the notes after the results.", "values": {"mean_charges_e": {"Ca": 1.32, "Au": -1.64, "Sb": -2.31}, "charges_of_unlike_sites_e": {"Ca1": 1.38, "Ca2": 1.24, "Ca3": 1.34}, "mean_basin_volumes_Å3": {"Ca": 16.6, "Au": 37.4, "Sb": 58.3}}, "structure": {"cell": {"a": 8.037, "b": 4.596, "c": 8.55, "beta": 112.86}, "sites": [["Ca", "2e", 0.0535, 0.25, 0.2263], ["Ca", "2e", 0.3293, 0.25, 0.9378], ["Ca", "2e", 0.655, 0.25, 0.4077], ["Au", "2e", 0.072, 0.25, 0.5951], ["Sb", "2e", 0.668, 0.25, 0.8063]], "relaxed_in": "r²SCAN+rVV10", "starting_structure": "a calculated one from the Alexandria database"}, "ground_state": {"method": "r²SCAN+rVV10", "program": "our DFT code", "energy_above_hull_meV_per_atom": 96, "magnetic_order": "ferromagnetic", "kind_of_order_is_decided_in_this_method": false}, "notes_on_the_results": {"notes": ["The remaining notes are on the crystal's structure and ground state.", "The magnetic order is undecided, since a rougher run with opposed spins, which are slight within the atomic spheres, ended near or below parallel spins and wasn't followed up. DFT often gives a metal weak moments that the real one lacks, so this one's may not be real."]}, "run_times": {"this_property": ["Our DFT code, r²SCAN+rVV10 single point with Bader charges (10 atoms, 324 k-points, spin-polarised): 68 s on 16 vCPUs (Intel Xeon)."]}}